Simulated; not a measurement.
{"formula": "CoNiGa2", "space_group": "P4/mmm", "property": "Bader charges", "method": {"name": "r²SCAN, with Bader's analysis of the density", "program": "our DFT code", "known_error": "In our tests on over 100 crystals, our DFT code's and VASP's mean charges of an element differed by 0.01 e in the median, and by about 0.3 e at most, in perchlorates, where our DFT code's match a calculation with all the electrons."}, "notes": ["A Bader charge is not an oxidation state: in a salt it's usually smaller, and in an alloy it also counts how the atoms share the space.", "Our own script averages the atoms' charges, and gives any maximum of the density on a bond between two like atoms of a non-metal or metalloid to those atoms.", "Electrons between the atoms, as in an electride, count as an atom's unless the density has a maximum there.", "The remaining notes are on the crystal's structure and ground state.", "r²SCAN puts the magnetic metals Cr, Fe and Co too low in energy beside many of their compounds, so one that has been made can seem unstable, most of all where that element is among its competing phases.", "r²SCAN can give a metal moments that are too large, or that the real one lacks, and can choose the wrong order."], "structure": {"cell": {"a": 4.023, "c": 2.937}, "sites": [["Co", "1a", 0, 0, 0], ["Ni", "1c", 0.5, 0.5, 0], ["Ga", "2e", 0, 0.5, 0.5]], "relaxed_in": "r²SCAN", "starting_structure": "a calculated one from the Alexandria database"}, "values": {"mean_charges_e": {"Co": -0.26, "Ni": -0.38, "Ga": 0.32}, "mean_basin_volumes_Å3": {"Co": 12.0, "Ni": 12.1, "Ga": 11.7}}, "ground_state": {"method": "r²SCAN", "program": "our DFT code", "energy_above_hull_meV_per_atom": 26, "magnetic_order": "ferromagnetic"}, "run_times": {"this_property": ["Our DFT code, r²SCAN single point with Bader charges (4 atoms, 4,320 k-points, spin-polarised): 69 s on 4 vCPUs (AMD EPYC)."]}}